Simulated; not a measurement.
{"formula": "Zn2SnSiN4", "space_group": "Pmn2_1", "property": "point defect", "of": {"defect": "P on Si's site"}, "method": {"name": "r²SCAN supercell at one k-point, searched from several starting structures in PBEsol, relaxed in VASP, given its energies by single points in our DFT code, corrected for its size, and set against HSE06's band edges", "program": "VASP 6.6.1 for the supercells' structures, with our DFT code for their energies, our DFT code for the band edges and the permittivity, and pydefect 0.10.1 for the correction", "known_error": "Twenty donors' levels were 0.15 eV from measured ones on average, but the seven deeper than 0.1 eV were 0.4 off and the worst 1.4; formation energies were 0.5 eV off for Schottky and Frenkel pairs, nearly all in halides, and a like calculation of neutral oxygen vacancies was 0.8 eV off. All those tests but the oxygen vacancies' had VASP's energies for the supercells, and not our DFT code's. The cells weren't relaxed again in our DFT code, which would usually change the energies only slightly."}, "notes": ["Charges from +1 to −1 were calculated, in a supercell of 64 atoms whose images lie 10.0 Å apart. There, at one mean-value k-point, away from Γ, VASP relaxed nine defect structures with PBEsol, and then, with r²SCAN, the best at each charge that the defect held. A relaxation stops, often at its first step in the second functional, once it is predicted to gain under 4 meV more in the first or 8 meV in the second, and that gain is counted. One that runs out of steps may have up to 50 meV left. The size correction (after Kumagai and Oba) uses a static permittivity of 9.6 to 11.1 by axis.", "The remaining notes are on the crystal's structure and ground state.", "The gap in r²SCAN is typically 20 to 30% too narrow, by our tests."], "caution": "Some of these results are doubtful; see the notes after them.", "structure": {"cell": {"a": 6.348, "b": 5.623, "c": 5.256}, "sites": [["Zn", "4b", 0.2486, 0.1654, 0], ["Sn", "2a", 0, 0.347, 0.5001], ["Si", "2a", 0, 0.6733, 0.0013], ["N", "2a", 0, 0.3771, 0.8934], ["N", "2a", 0, 0.6765, 0.3331], ["N", "4b", 0.2246, 0.8224, 0.8881]], "relaxed_in": "r²SCAN", "starting_structure": "a calculated one from the Alexandria database"}, "values": {"host_band_gap_eV": 2.55, "stable_charges": [1, 0], "transition_levels": [{"charges": "+1/0", "above_valence_band_eV": 2.52, "below_conduction_band_eV": 0.03, "kind": "shallow donor"}], "formation_energy_with_fermi_level_at_valence_band_top_eV": {"+1": -1.36, "0": 1.17}, "formation_energy_with_fermi_level_in_mid_gap_eV": -0.08, "growth_for_these_energies": {"chemical_potentials_from_elements_at_0_K_eV": {"P": -2.74, "Si": -3.51}, "in_equilibrium_with": ["the phases into which the crystal would decompose, in its place", "elemental Sn", "elemental Zn", "solid ZnSiN₂ from the Materials Project", "solid ZnSnN₂ from the Materials Project", "solid Zn₂PN₃ from the Materials Project"]}}, "ground_state": {"method": "r²SCAN", "program": "our DFT code", "energy_above_hull_meV_per_atom": 21, "magnetic_order": "none"}, "notes_on_the_results": {"notes": ["Aligned by the mean electrostatic potential, HSE06's valence-band top lies 0.69 eV below r²SCAN's, and its conduction-band bottom 0.24 eV above r²SCAN's, whose gap is 1.63 eV with the supercell's settings. These values leave out spin–orbit coupling, which hardly changes the ground state's gap. Unless it is said below, a deep level stays put while those edges move, so its depth changes by that edge's shift.", "The formation energies and levels are from single points in our DFT code with r²SCAN, at the same k-point, on the structures that VASP relaxed: the perfect cell's and the defect's at charges of +1 and −1. The elements' energies are our DFT code's too, as the chemical potentials are. The structures, the spins, the orbitals that decide which states count and the band masses are VASP's. So are r²SCAN's own gap and band edges above.", "The level (+1/0) is shallow: no deeper state of its electron was found by a search that began in PBEsol, and a hydrogen-like model with a calculated band mass of 0.23 free-electron masses binds it by roughly 0.029 eV.", "At a charge of +1, it has 4 N at 1.67 Å, where Si had 4 N at 1.75 Å.", "By these energies the crystal can't form from N₂ at 1000 K and 1 bar (−1.03 eV for N), so, of the growths that its competing phases allow, the one that needs the least of that gas is taken, whether or not it is the best. These energies put the crystal 21 meV per atom above its competing phases of other formulas, which is within the functional's error, so it is taken as level with them, which narrows the chemical potentials' range or fixes them.", "At a charge of −1 the extra electrons spread widely from each of the search's usual starting structures that settled in PBEsol, whose conduction band lies too low. So three distorted starting structures were relaxed again at a k-point where that band lies 0.55 eV higher. The lowest structure that kept those electrons localised was relaxed in r²SCAN at the usual k-point, and kept them there too.", "With the Fermi level at the valence-band top, the formation energy is 4.92 eV at a charge of −1. By these runs that charge is never stable, and in a larger cell the defect may not keep it.", "With the Fermi level less than 1.36 eV above the valence-band top its energy is below zero, so it would form until it had pushed the Fermi level back.", "Only the nearest neighbours are listed, so longer bonds may be left out. HSE06 often makes so wide a gap too narrow, by a few tenths of an eV or, in the widest, by over 2 eV, so levels may lie further from one edge or both than is given, and one just inside the true gap may be missed. The edges' error also passes into the formation energies of charged states, and of those with a shallow or localised carrier."]}, "run_times": {"this_property": ["Our DFT code, r²SCAN single point (16 atoms, 48 k-points): 18 s on 4 vCPUs (Intel Xeon Platinum 8124M).", "Our DFT code, HSE06 single point (16 atoms, 54 k-points): 41 s on 16 vCPUs (AMD EPYC).", "Our DFT code, r²SCAN single point with band energies (16 atoms, 108 k-points, bands at 4 k-points): 18 s on 4 vCPUs (AMD EPYC).", "Our DFT code, r²SCAN DFPT Γ-point phonons, permittivity and Born charges with their ground state (16 atoms, 96 k-points, further k-points of its own for the field's response): 69 s on 16 vCPUs (AMD EPYC).", "pydefect, finite-size charge corrections, 12 runs: 2 s each on 4 vCPUs (AMD EPYC), summing to 24 s.", "Our DFT code, r²SCAN single point, 3 runs (64 atoms, 1 k-point): from 21 s (charged cell) to 24 s on 4 vCPUs (Intel Xeon), summing to 68 s.", "Its runs, timed or not, include those on the perfect crystal, and any on an element, but not those behind its hull of competing phases."]}}